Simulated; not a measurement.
{"formula": "V4GaSn", "space_group": "P4/mmm", "property": "relaxed structure and formation energy", "method": {"name": "r²SCAN", "program": "dft", "known_error": "On magnetic metals in our tests, it missed measured formation enthalpies by 0.08 eV per atom and volumes by 2% on average. Its competing phases and elements may have used any of our builds. Put on one zero, their energies agreed within 0.13 meV per atom in nine of ten, but about one magnetic run in fifty ended in another state."}, "notes": ["A learned potential took the relaxation's first steps, and DFT finished it. No distortion of lower symmetry was looked for, except any that an order of spins or orbitals brings, so the crystal may be unstable against one.", "The values with spin–orbit coupling rest on a further run, with no atom moved and the spins started along c. All the others leave it out.", "The hull is built from a list of measured and predicted phases of these elements, in the same method. Most of those were relaxed by a learned potential and then loosely by DFT, which in a few left the potential's cell as it was.", "In our tests the cohesive energies of 22 transition metals missed by 0.4 eV per atom on average, and a compound carries its elements' errors in proportion.", "The states at the Fermi level are averaged over about 0.1 eV.", "A label such as V1 counts that element's sites, in the structure's order.", "The formation energy is relative to bcc V, α-Ga and grey Sn.", "Our list of phases has no other structure of this formula, so none was compared.", "r²SCAN puts grey tin, the reference for Sn, about 0.1 eV per atom too far below white tin, the metal (against the real difference in Mehl et al., arXiv:2010.07168). So a metal's formation energy can be about 0.1 eV too high for each Sn atom, as our fit to measured intermetallics also finds, with a wide scatter. That changes its energy above the hull only where elemental Sn is a competing phase.", "r²SCAN can give a metal moments that are too large, or that the real one lacks, and can choose the wrong order.", "r²SCAN's large moments on V made several metals' volumes over 5% too large in our tests."], "values": {"formation_energy_eV_per_atom": -0.194, "energy_above_hull_meV_per_atom": 34, "cohesive_energy_eV_per_atom": 4.32, "band_gap_eV": 0.0, "states_at_fermi_level_per_eV_per_atom": 0.81, "unenhanced_sommerfeld_coefficient_mJ_per_K2_per_mol_of_atoms": 1.91, "density_g_per_cm3": 7.13, "volume_Å3_per_atom": 15.21, "magnetic_order": "antiferromagnetic", "kind_of_order_is_decided_in_this_method": true, "net_moment_μB_per_formula_unit": 0.0, "formation_energy_with_spin_orbit_eV_per_atom": -0.194, "band_gap_with_spin_orbit_eV": 0.0, "states_at_fermi_level_with_spin_orbit_per_eV_per_atom": 0.81, "dimensions_of_bonding": 3, "is_polar": false, "nearest_neighbours_Å": {"V–V": 2.62, "V–Ga": 2.69, "V–Sn": 2.82}, "neighbours": {"V1": "9 V (4 at 2.62, 4 at 3.25 and 1 at 3.27 Å), 1 Ga at 2.69 Å and 4 Sn at 2.82 Å", "V2": "9 V (4 at 2.62, 1 at 2.87 and 4 at 3.25 Å), 4 Ga at 2.71 Å and 1 Sn at 2.89 Å", "Ga": "10 V (2 at 2.69 and 8 at 2.71 Å)", "Sn": "10 V (8 at 2.82 and 2 at 2.89 Å) and 4 Sn at 3.25 Å"}, "shortest_distances_of_other_pairs_Å": {"Ga–Ga": 3.25}, "lowest_mixture_of_other_formulas": [{"formula": "V2Sn", "space_group": "I4/mmm", "share_of_atoms": 0.5, "formation_energy_eV_per_atom": -0.17, "structure_is_from": "OQMD"}, {"formula": "V3Ga", "space_group": "Fm-3m", "share_of_atoms": 0.333, "formation_energy_eV_per_atom": -0.278, "structure_is_from": "our own calculations"}, {"formula": "VGa", "space_group": "P4/mmm", "share_of_atoms": 0.167, "formation_energy_eV_per_atom": -0.301, "structure_is_by_analogy": true}], "energy_above_that_mixture_meV_per_atom": 34}, "structure": {"cell": {"a": 3.249, "c": 8.65}, "sites": [["V", "2g", 0, 0, 0.3108], ["V", "2h", 0.5, 0.5, 0.1662], ["Ga", "1a", 0, 0, 0], ["Sn", "1d", 0.5, 0.5, 0.5]], "relaxed_in": "r²SCAN", "before_relaxation": {"source": "a calculated one from the Open Quantum Materials Database", "space_group": "P4/mmm", "cell": {"a": 3.193, "c": 8.746}, "sites": [["V", "2g", 0, 0, 0.3036], ["V", "2h", 0.5, 0.5, 0.1752], ["Ga", "1a", 0, 0, 0], ["Sn", "1d", 0.5, 0.5, 0.5]]}}, "notes_on_the_results": {"notes": ["The relaxed crystal is itself among the listed phases, one from OQMD."]}, "run_times": {"relaxation_and_ground_state": ["The learned potential PET-OMat, first guess at the structure, which DFT may not use (6 atoms): 12 s on 4 vCPUs (AMD EPYC).", "r²SCAN single point (6 atoms, 100 k-points, spin-polarised): 31 s on 4 vCPUs (AMD EPYC).", "r²SCAN relaxation, 2 runs (6 atoms, 384 k-points, spin-polarised, 6 steps): 16 to 19 s each on 4 vCPUs (AMD EPYC).", "r²SCAN single point, 16 runs: from 4 s (6 atoms, 486 k-points, light settings) to 28 s (12 atoms, 243 k-points, spin-polarised, light settings) on 4 vCPUs (AMD EPYC), summing to 4.0 min.", "r²SCAN single point, 12 runs (12 atoms, spin-polarised, light settings): from 9 s to 15 s (both of those: 288 k-points) on 16 vCPUs (AMD EPYC), summing to 2.4 min.", "r²SCAN single point with band energies (6 atoms, 968 k-points, bands at 234 k-points, spin-polarised): 14 s on 16 vCPUs (AMD EPYC).", "r²SCAN single point with density of states (6 atoms, 200 k-points, 1,600-point k-mesh for the density of states, spin-polarised): 27 s on 4 vCPUs (AMD EPYC).", "r²SCAN+SOC single point with density of states (6 atoms, 200 k-points, 1,600-point k-mesh for the density of states): 19 s on 16 vCPUs (AMD EPYC).", "Together these used 71 vCPU-minutes."]}}